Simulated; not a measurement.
{"formula": "EuNbO4", "space_group": "C2/c", "property": "magnetic ordering temperature, exchange couplings and magnons", "method": {"name": "r²SCAN+U (U = 5.4 eV on Eu) linear response, with a classical Monte Carlo", "program": "The DFT code and UppASD 6.0.2", "known_error": "Our tests had too few crystals with such spins to give its error."}, "notes": ["These values belong to the calculated collinear order, which may well not be the real one, and another order would have others.", "The spins are turned slightly, with all the electrons free to relax, and the energy is mapped on E = −Σ J e·e over pairs of unit vectors, so a positive J favours parallel spins.", "The response is on a k-mesh of 128 points, with 132 empty bands and a smearing of 0.05 eV.", "The Curie–Weiss temperature is much rougher than an ordering temperature, and can have the wrong sign where couplings compete.", "With the same couplings, quantum spins S would have mean-field and Curie–Weiss temperatures (S + 1)/S times as large as these classical ones.", "The model leaves out the spins' dipolar energy, which matters where they order at a few kelvin.", "With a U the couplings and magnons may still be too strong. Classical spins order too low, which can hide that in the temperature.", "The remaining notes are on the crystal's structure and ground state.", "r²SCAN puts Eu's filled 4f levels too high, which narrows the gap of a compound of divalent Eu or closes it, and its volume can be 5% too small. It also binds trivalent Eu too weakly, by about 0.6 eV for each Eu atom beyond its usual error, in our test against measurement.", "Beside the open 4f shell of trivalent Ce, Eu or Yb, the gap in r²SCAN usually opens at the 4f levels, and was 4 to 8 times too narrow in our tests on five oxides.", "r²SCAN can choose the wrong magnetic order, or give one to a crystal that really has none."], "caution": "Some of these results are doubtful; see the notes after them.", "structure": {"cell": {"a": 7.168, "b": 11.105, "c": 5.141, "beta": 131.48}, "sites": [["Eu", "4e", 0, 0.1283, 0.25], ["Nb", "4e", 0, 0.6069, 0.25], ["O", "8f", 0.1573, 0.2899, 0.6644], ["O", "8f", 0.2417, 0.4686, 0.1954]], "relaxed_in": "r²SCAN", "starting_structure": "a calculated one from the Materials Project"}, "values": {"curie_temperature_K": null}, "ground_state": {"method": "r²SCAN", "program": "dft", "energy_above_hull_meV_per_atom": 0, "magnetic_order": "ferromagnetic", "kind_of_order_is_decided_in_this_method": false}, "notes_on_the_results": {"notes": ["None of the figures below is given as a value, since its Eu has the moment of the trivalent ion, whose real orbital moment cancels its spin, so that the real crystal may lack the model's spins on Eu.", "In this calculation it is an insulator. Its spins are Eu 6.00 μB, with what they induce around them.", "The chief couplings in meV, each with the first atom's number of such neighbours: Eu–Eu −0.04 (2 at 3.82 Å), −0.03 (2 at 3.84 Å), +0.01 (2 at 5.14 Å), −0.02 (2 at 6.24 Å), −0.01 (2 at 6.56 Å).", "All of one atom's couplings add up to: Eu −0.15 meV. The model fades them out between 7 and 14 Å, and each sum is of the faded ones, though the chief couplings are given whole.", "Cooled in UppASD, the model ends in another collinear order, 0.17 meV per spin below this order. In that state the Eu–Eu pairs at 3.82 Å that are parallel in this order have a mean cosine of −1.00, and the Eu–Eu pairs at 3.84 Å that are parallel in this order have a mean cosine of −1.00.", "In a classical Monte Carlo (UppASD) the cooled state orders at 0.49 K, against 0.73 K in mean field. That state isn't the collinear order that was calculated. Couplings from small turns may not hold so far from the calculated order, so they suggest only that turning some spins would lower it. The Curie–Weiss temperature is −0.59 K.", "In our tests this response put near neighbours' couplings up to about 4 meV too far in favour of the order that it started from. With couplings as weak as these, that can decide whether the order is stable, and raise its temperature and its magnons' energies and speeds.", "The remaining notes are on the crystal's structure and ground state.", "Its Eu has a moment of about 6 μB, which marks it as trivalent, or nearly so. The real trivalent ion has no moment in its ground state, since its orbital moment, which is left out here, cancels its spin. r²SCAN also puts its one empty majority-spin 4f level at or just above the Fermi level, which closes any real gap or makes it far too narrow.", "The magnetic order is undecided, since the lowest states are too close to rank with confidence.", "The gap depends on the order: in r²SCAN and on the same k-points, another state, with opposed spins and no net moment, has a gap that is 0.21 eV wider."]}, "run_times": {"this_property": ["r²SCAN+U single point (12 atoms, 96 k-points, spin-polarised, light settings): 14 s on 4 vCPUs (AMD EPYC).", "r²SCAN+U single point with exchange couplings (12 atoms, 128 k-points, spin-polarised): 2.9 min on 16 vCPUs (AMD EPYC).", "UppASD, classical Heisenberg Monte Carlo temperature scan with the model's ground state (2 spins and 148 couplings per cell, supercells of some thousands of spins): 30 s on 16 vCPUs (Intel Xeon).", "Together these used 56 vCPU-minutes."]}}